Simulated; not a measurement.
{"title": "On LiF(100), MoO₂Cl₂ hands one Cl to one Li atom, and leaves with one of the surface's halogen atoms", "sort": "barrier of a ligand exchange", "process": "A model of a step in thermal atomic layer etching. Materials and reagents are varied systematically, so this pair needn't be a known or workable etch.", "equation": "F* + MoO₂Cl₂ → Cl* + MoO₂FCl", "notation": "A star marks what is bound to the surface. Each gas is the one written molecule, though some would condense or form dimers, as those of Al and Ga do strongly.", "surface": "LiF(100). The reacting atom is one of the top Li atoms, chosen for its low coordination. It starts with 5 F as neighbours, of which no F is terminal. Only paths that hand the ligand to that atom were searched.", "series": [{"series": "On fluorides and fluorinated surfaces, MoO₂Cl₂ hands one Cl to a metal atom, and leaves with one of the surface's halogen atoms", "what_changes": "the surface", "here": "LiF(100)"}, {"series": "On LiF(100), a reagent hands one Cl to one Li atom, and leaves with one of the surface's halogen atoms", "what_changes": "the reagent", "here": "MoO₂Cl₂"}], "method": {"slab": "The slab was cut from the crystal, at r²SCAN+rVV10's lattice, as a stoichiometric and nonpolar one whose ending the learned potential PET-MAD chose. Both its sides were relaxed in r²SCAN+rVV10 before its lowest atoms were held. For this record DFT relaxed all but the 60 held atoms of the slab's 150 (Li₇₅F₇₅), in a periodic cell of 11.58 by 11.58 Å at 118° (1.18 nm²) that is 25 Å high.", "dft": "Plane-wave PAW DFT, with a cutoff of 570 eV (around which the plane waves fade out), the Γ point alone, Gaussian smearing of 0.02 eV and a dipole correction. Each gas is one molecule in a box, at the same cutoff. Structures were converged on r²SCAN+rVV10's own forces, to 0.03 eV/Å unless a doubt says otherwise, by our optimiser, in which a learned potential only chooses the next point. Each energy is then a single point with a search for lower electronic states, magnetic ones included. The values in HSE06-D3(BJ), rev-vdW-DF2, RPBE and ωB97M-V are such single points on r²SCAN+rVV10's structures, and not those methods' own minima or saddles. RPBE has no dispersion term, so can put a state that dispersion binds, as it does a large adsorbed molecule, far too high.", "search": "Paths were searched with the potential PET-MAD (PET-MAD-S 1.6, learned from r²SCAN without spin), with D3(BJ) added. From 32 choices of reacting atoms it relaxed 194 poses with the bonds half made, tried to climb from 30 of them to saddles, and drove the bonds from 20 other starts, and found 25 paths, repeats included. The choices were of these sorts: Mo goes to a bridging F of the same Li atom; Mo goes to a bridging F that isn't bonded to that Li atom. 3 of the lowest paths were then tried in DFT. The record gives one that runs downhill from the gas if there is one, and otherwise the lowest, preferring those without side reactions. A lower path, or another reaction altogether, may exist. Any barrier between the gas and the path's start wasn't searched for in DFT. Where a path's products lie above its saddle, it was ranked mostly by their energy in the potential.", "zero_point_terms": "They are harmonic, from the vibrations of 15 atoms at and around the reacting bonds, with all the others held.", "warnings": "The optimiser's points go through the program's interface for dynamics, which can warn of a trajectory's energy whenever the search jumps to an unrelated structure. A real change of electronic state at a given structure shows against its single point, and is then listed as a doubt."}, "known_errors": ["This sort missed our check against the temperatures at which chlorosilanes begin to exchange Cl for F on fluoride powders, which tests only an order. Over 14 cases, the path's highest point over the free reagent in r²SCAN+rVV10 put 16 of 22 like pairs (73%) in the measured order, where the mark was 75% and chance gives 50%. No other reagent or sort of surface was tested. Si(CH₃)₄, which doesn't react, lay above SiCl₄ on 5 of the 5 fluorides that have both values, where the mark was 5 of 6. No single step's measured barrier was found.", "A search with twice the effort and another seed led DFT to a highest saddle or a product over 0.1 eV lower in 8 of 28 repeated cases (by up to 1.19 eV), and to another sort of outcome in 3. On bare oxides alone, it found a lower one in 4 of 7. A finer k-mesh changed 14 cases' energies by 0.003 eV on average (0.4% of their mean size), and by at most 0.01.", "Molecules and crystals passed our check of the changes between like cases, against measured or tabulated enthalpies, which include the vibrations that these energies lack. r²SCAN+rVV10's mean errors, with their shares of the enthalpies' mean size, were 0.17 eV (5%) for 19 sublimations of halides, 0.10 eV (9%) for 13 gaseous dimers and adducts, 0.31 eV (33%) for 9 gas reactions that each exchange two to four F for Cl (half of it from InF₃ alone) and 0.33 eV (35%) for 4 reactions that form gaseous acetylacetonates. In the first two groups its values mostly lie above the enthalpies. On r²SCAN+rVV10's structures the four shares were 4, 8, 50 and 52% in HSE06-D3(BJ); 11, 10, 39 and 46% in rev-vdW-DF2; 43, 42, 41 and 53% in RPBE; 4, 5, 35 and 24% in ωB97M-V.", "Energies are electronic ones, extrapolated to no smearing, with no zero-point, thermal or entropy terms and no spin–orbit coupling. They hold for this slab and coverage, and the slab's size wasn't varied for this case.", "No deeper bound state was searched for in this case."], "reacting_bonds": {"site_and_mechanism": "Mo goes to a bridging F of the same Li atom", "bonds_to_form": ["Cl155–Li52", "Mo151–F129"], "bonds_to_break": ["Mo151–Cl155"], "bonds_free_to_break_or_stay": ["F129–Li52"]}, "outcome": "No saddle was found on this path, and the barrier is unknown. The atoms were dragged into the product's bonding, and fell out of it when they were let go. The path ends +0.05 eV from the products apart, with a force of 1.5 eV/Å, so it may rise well above them.", "values": [{"quantity": "barrier", "definition": "No saddle was found, in r²SCAN+rVV10. The other methods didn't test that.", "eV": null}, {"quantity": "adsorption energy", "definition": "The energy of the path's start less that of the reactants apart. It's negative where the gas binds. That state is a chemically bound adduct, with Mo151–F129 formed. Only places near the reacting sites were searched.", "eV": {"r²SCAN+rVV10": -0.72, "HSE06-D3(BJ)": -0.89, "rev-vdW-DF2": -0.49, "RPBE": 0.27, "ωB97M-V": -0.62}, "agreement": "The slab's 4 methods with dispersion agree on the sign, and span 0.40 eV, or 56% of r²SCAN+rVV10's value. RPBE, without dispersion, has the opposite sign to r²SCAN+rVV10.", "zero_point_term_to_add_eV": {"r²SCAN+rVV10": 0.02}}, {"quantity": "reaction energy", "definition": "The energy of the products apart less that of the reactants apart. It's negative where the step releases energy. The surface after was relaxed from this path's end, and may not be in its lowest form.", "eV": {"r²SCAN+rVV10": 0.34, "HSE06-D3(BJ)": 0.22, "rev-vdW-DF2": 0.41, "RPBE": 0.48, "ωB97M-V": 0.29}, "agreement": "The slab's 4 methods with dispersion agree on the sign, and span 0.19 eV, or 56% of r²SCAN+rVV10's value. RPBE, without dispersion, has the same sign as r²SCAN+rVV10.", "zero_point_term_to_add_eV": {"r²SCAN+rVV10": 0.0}}], "notes": ["DFT also converged a saddle of a proposed path, at -0.18 eV from the reactants apart, which isn't on the path that is given.", "HSE06-D3(BJ)'s values are less sure, since the program warned of the path's start (dispersion reference change).", "D3's coefficients for Mo switch near these structures, by a step of about 0.10 eV for each such atom, so HSE06-D3(BJ)'s values, and any that build on them, are less sure."], "states": {"about": "All of these are r²SCAN+rVV10's, unless a key names another method. An atom's number is its place in the cell, and a bonded neighbour is any atom within about 1.3 times the sum of the covalent radii, which at a saddle can be a mere contact. Energies count from the surface before the step, with any arriving gas far away. A slab's gap and edges are those of the whole thin slab at its k-points, surface states and underside included, so they aren't the material's own. Where a molecule has no bound empty level, its LUMO is a state of its box. The dipole is the whole cell's, and is positive where its positive end is on top.", "in_order": [{"state": "the surface before the step", "is": "a minimum", "lengths_Å": {"F129–Li52": 1.99}, "bonded_neighbours_Å": {"Li52": "F110 1.95, F129 1.99, F124 1.99, F122 1.99, F123 1.99", "F129": "Li52 1.99, Li62 1.99, Li61 1.99, Li58 1.99, Li60 2.00"}, "bader_charges_e": {"Li52": 0.92, "F129": -0.91}, "gap_eV": {"r²SCAN+rVV10": 7.77, "HSE06-D3(BJ)": 8.75}, "band_edges_from_the_vacuum_eV": {"r²SCAN+rVV10": {"highest_filled": -8.18, "lowest_empty": -0.41}, "HSE06-D3(BJ)": {"highest_filled": -9.27, "lowest_empty": -0.53}}, "dipole_e_Å": -0.02}, {"state": "the arriving gas", "is": "a molecule of MoO₂Cl₂", "lengths_Å": {"Mo151–Cl155": 2.25}, "bonded_neighbours_Å": {"Mo151": "O153 1.68, O152 1.68, Cl154 2.25, Cl155 2.25", "Cl155": "Mo151 2.25"}, "bader_charges_e": {"Mo151": 2.46, "Cl155": -0.48}, "homo_lumo_gap_eV": {"r²SCAN+rVV10": 4.18, "HSE06-D3(BJ)": 5.28}}, {"state": "the path's start", "is": "a minimum", "energy_eV": -0.72, "lengths_Å": {"Cl155–Li52": 3.17, "Mo151–F129": 2.24, "Mo151–Cl155": 2.3, "F129–Li52": 2.08}, "bonded_neighbours_Å": {"Li52": "F124 1.92, F110 1.97, F122 1.99, F123 1.99, F129 2.08", "F129": "Li52 2.08, Li58 2.09, Li62 2.21, Li61 2.21, Mo151 2.24", "Mo151": "O152 1.69, O153 1.69, F129 2.24, Cl154 2.26, Cl155 2.30", "Cl155": "Mo151 2.30"}, "bader_charges_e": {"Li52": 0.92, "F129": -0.85, "Mo151": 2.55, "Cl155": -0.53, "sum over the atoms from the gas": -0.1}, "gap_eV": {"r²SCAN+rVV10": 3.45, "HSE06-D3(BJ)": 4.43}, "dipole_e_Å": -0.37, "other_bonds_since_the_reactants": "Li61–O153 and Li62–O152 formed, and Li60–F129 parted"}, {"state": "the path's end", "is": "no minimum, but the point to which the atoms were dragged", "energy_eV": 0.39, "lengths_Å": {"Cl155–Li52": 2.34, "Mo151–F129": 1.99, "Mo151–Cl155": 3.05, "F129–Li52": 2.31}, "other_bonds_since_the_reactants": "Li61–O153 and Li62–O152 formed, and Li60–F129 parted"}, {"state": "the surface after the step", "is": "a minimum", "lengths_Å": {"Cl155–Li52": 2.37}, "bonded_neighbours_Å": {"Li52": "F124 1.87, F110 2.00, F123 2.04, F122 2.04, Cl155 2.37", "Cl155": "Li52 2.37, Li61 2.37, Li58 2.37, Li62 2.37"}, "bader_charges_e": {"Li52": 0.91, "Cl155": -0.88}, "gap_eV": {"r²SCAN+rVV10": 6.6, "HSE06-D3(BJ)": 7.15}, "band_edges_from_the_vacuum_eV": {"r²SCAN+rVV10": {"highest_filled": -7.44, "lowest_empty": -0.83}, "HSE06-D3(BJ)": {"highest_filled": -8.1, "lowest_empty": -0.95}}, "dipole_e_Å": -0.29, "other_bonds_since_the_reactants": "Li58–Cl155, Li61–Cl155 and Li62–Cl155 formed"}, {"state": "the leaving gas", "is": "a molecule of MoO₂ClF", "lengths_Å": {"Mo151–F129": 1.84}, "bonded_neighbours_Å": {"F129": "Mo151 1.84", "Mo151": "O153 1.68, O152 1.68, F129 1.84, Cl154 2.25"}, "bader_charges_e": {"F129": -0.6, "Mo151": 2.61}, "homo_lumo_gap_eV": {"r²SCAN+rVV10": 4.42, "HSE06-D3(BJ)": 5.56}}]}, "structures": {"about": "Positions in Å of the reacting groups and the atoms that hold them, with the vacuum along +z. The minima and saddles are r²SCAN+rVV10's. The slab is periodic in its plane, so two bonded atoms may be printed a cell apart.", "the path's start": "Li52 5.87 5.76 13.98; Li58 5.17 8.58 13.97; Li61 2.27 7.92 14.04; Li62 3.00 4.99 14.04; F110 5.76 5.81 12.01; F122 6.83 7.50 13.92; F123 4.78 4.09 13.97; F124 7.51 4.77 13.99; F129 4.15 6.83 14.47; Mo151 3.58 6.68 16.64; O152 3.10 5.13 16.15; O153 2.44 7.84 16.16; Cl154 3.27 6.60 18.87; Cl155 5.82 7.21 16.79", "the surface after the step": "Li52 5.91 5.72 14.02; Li58 5.19 8.64 14.02; Li61 2.27 7.91 14.02; Li62 2.99 4.98 14.02; F110 5.77 5.81 12.03; F122 6.88 7.52 13.96; F123 4.78 4.02 13.96; F124 7.52 4.76 13.98; Cl155 4.09 6.81 15.06"}, "run_times": ["search for a molecule's low forms with the learned potential OrbMol-v2, 2 runs (5 atoms): 14 to 16 s each on 8 vCPUs (AMD EPYC).", "search for the step's paths with the learned potential PET-MAD and D3(BJ) (155 atoms): 3,818 s on 16 vCPUs (Intel Xeon).", "r²SCAN+rVV10 relaxation, with the learned potential PET-MAD choosing the steps, 7 runs (150 to 155 atoms): 24 to 252 s each on 16 vCPUs (AMD EPYC, Intel Xeon).", "r²SCAN+rVV10 single point, with a search for lower electronic states, 9 runs (150 to 155 atoms): 33 to 215 s each on 16 vCPUs (AMD EPYC, Intel Xeon).", "r²SCAN+rVV10 relaxation of a molecule in the DFT code, with the learned potential PET-MAD choosing the steps, 3 runs (5 atoms): 18 to 37 s each on 8 vCPUs (AMD EPYC, Intel Xeon).", "r²SCAN+rVV10 single point of a molecule in the DFT code, with a search for lower electronic states, 5 runs (5 atoms): 46 to 64 s each on 8 vCPUs (AMD EPYC, AMD EPYC 9755, Intel Xeon).", "r²SCAN+rVV10 search for saddles and their ends in the DFT code, with the learned potential PET-MAD choosing the steps (155 atoms): 5,766 s on 16 vCPUs (Intel Xeon).", "rev-vdW-DF2 single point of a molecule in the DFT code, with a search for lower electronic states, 4 runs (5 atoms): 19 to 92 s each on 8 vCPUs (AMD EPYC, AMD EPYC 9755, Intel Xeon).", "RPBE single point of a molecule in the DFT code, with a search for lower electronic states, 4 runs (5 atoms): 11 to 21 s each on 8 vCPUs (AMD EPYC, AMD EPYC 9755, Intel Xeon).", "HSE06-D3(BJ) single point of a molecule in the DFT code, with a search for lower electronic states, 2 runs (5 atoms): 33 to 41 s each on 8 vCPUs (AMD EPYC 9755).", "ωB97M-V single point of a molecule in the DFT code, with a search for lower electronic states, 2 runs (5 atoms): 48 to 50 s each on 8 vCPUs (AMD EPYC).", "rev-vdW-DF2 single point, with a search for lower electronic states, 3 runs (150 atoms): 28 to 60 s each on 16 vCPUs (AMD EPYC).", "RPBE single point, with a search for lower electronic states, 3 runs (150 atoms): 17 to 54 s each on 16 vCPUs (AMD EPYC, Intel Xeon).", "HSE06-D3(BJ) single point, with a search for lower electronic states (150 atoms): 15 s on one H100.", "ωB97M-V single point, with a search for lower electronic states (150 atoms): 19 s on one H100.", "rev-vdW-DF2 single points on 2 structures in the DFT code, with a search for lower electronic states (155 atoms): 82 s on 16 vCPUs (AMD EPYC).", "RPBE single points on 2 structures in the DFT code, with a search for lower electronic states (155 atoms): 50 s on 16 vCPUs (AMD EPYC).", "HSE06-D3(BJ) single points on 2 structures in the DFT code, with a search for lower electronic states (155 atoms): 27 s on one H100.", "ωB97M-V single points on 2 structures in the DFT code, with a search for lower electronic states (155 atoms): 41 s on one H100.", "r²SCAN+rVV10 force constants by finite differences in the DFT code, 3 runs (150 to 155 atoms): 296 to 957 s each on 16 vCPUs (AMD EPYC, AMD EPYC 9755, Intel Xeon).", "r²SCAN+rVV10 force constants by finite differences in the DFT code, 2 runs (5 atoms): 176 to 199 s each on 8 vCPUs (AMD EPYC 9755).", "HSE06-D3(BJ) single point, with a search for lower electronic states (150 atoms): 21 s on one H200.", "ωB97M-V single point, with a search for lower electronic states (150 atoms): 25 s on one H200.", "search for low forms with the learned potential PET-MAD and D3(BJ) (150 atoms): 1,852 s on 16 vCPUs (AMD EPYC).", "HSE06-D3(BJ) single point, with a search for lower electronic states (150 atoms): 218 s on 16 vCPUs (AMD EPYC).", "ωB97M-V single point, with a search for lower electronic states (150 atoms): 741 s on 16 vCPUs (AMD EPYC).", "r²SCAN+rVV10 relaxation of a molecule in the DFT code, with the learned potential OrbMol-v2 choosing the steps, 2 runs (5 atoms): 25 s each on 16 vCPUs (AMD EPYC).", "HSE06-D3(BJ) single point of a molecule in the DFT code, with a search for lower electronic states, 2 runs (5 atoms): 10 to 12 s each on one H100.", "ωB97M-V single point of a molecule in the DFT code, with a search for lower electronic states, 2 runs (5 atoms): 16 to 18 s each on one H100."]}